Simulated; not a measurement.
{"formula": "ScTaFeRu", "space_group": "F-43m", "property": "plasma frequency and Fermi velocity", "method": {"name": "r²SCAN", "program": "The DFT code and BoltzTraP2 26.3.1", "known_error": "In our tests on 28 metals, its plasma frequencies missed the measured ones by 13% in the median and were mostly too high, most of all in the magnets Fe and FeSn, at 1.7 and 2.6 times the measured."}, "notes": ["BoltzTraP2 interpolated the bands from 1056 irreducible k-points. The sums over the Fermi surface are at 300 K, without spin–orbit coupling. The plasma frequency is Drude's, unscreened. All electrons are taken to have one mean free path λ, which isn't calculated. Correlations that make electrons heavier are left out.", "These are the figures of the magnetic order that is given, and can change much with that order.", "The remaining notes are on the crystal's structure and ground state.", "r²SCAN puts the magnetic metals Cr, Fe and Co too low in energy beside many of their compounds, so one that has been made can seem unstable, most of all where that element is among its competing phases.", "r²SCAN can give a metal moments that are too large, or that the real one lacks, and can choose the wrong order."], "structure": {"cell": {"a": 6.237}, "sites": [["Sc", "4a", 0, 0, 0], ["Ta", "4b", 0.5, 0.5, 0.5], ["Fe", "4c", 0.25, 0.25, 0.25], ["Ru", "4d", 0.75, 0.75, 0.75]], "relaxed_in": "r²SCAN", "starting_structure": "a calculated one from the Alexandria database"}, "values": {"plasma_frequency_eV": 2.09, "rms_fermi_velocity_1e5_m_per_s": 3.15, "resistivity_times_mean_free_path_1e-16_ohm_m2": 39.9}, "ground_state": {"method": "r²SCAN", "program": "dft", "energy_above_hull_meV_per_atom": 89, "magnetic_order": "antiferromagnetic"}, "notes_on_the_results": {"notes": ["On their own k-mesh, these sums have 0.25 states per eV and atom at the Fermi level."]}, "run_times": {"this_property": ["r²SCAN single point with band energies, 8 runs (8 atoms, 720 k-points, spin-polarised): from 36 s (bands at 168 k-points) to 1.9 min (bands at 320 k-points) on 16 vCPUs (Intel Xeon), summing to 7.3 min.", "BoltzTraP2, band interpolation and Boltzmann transport, 4 runs (8 atoms): from 5 s (12 bands, 75 irreducible k-points) to 11 s (14 bands, 1,056 irreducible k-points) on 4 vCPUs (Intel Xeon), summing to 29 s.", "Together these used 2.0 vCPU-hours."]}}